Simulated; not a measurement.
{"material": "amorphous SiO₂/largely crystalline HfO₂ with an oxide layer of 75% Mo and 25% Sc", "family": "dipole layers between amorphous silica and largely crystalline hafnia", "design": {"dopant": "Sc", "codopant": "Mo", "share": 75}, "added_cations_1e14_per_cm2": {"Mo": 5.44, "Sc": 1.81}, "method": "Learned potentials made this structure. NEP89 quenched the two films, and PET-MAD relaxed them, and then, with every mass set to 25 u, melted the middle of the stack at 5000 K, held it at 3200 K for 4.5 ps, cooled it to 1400 K in 9 ps and then to 100 K, and relaxed it. r²SCAN at 500 eV (PAW, Γ point, dipole correction) then relaxed it for up to 12 steps, towards 0.12 eV/Å. Atoms tagged 0 stayed where the potentials put them, and those tagged 2 moved as one body. The undoped stacks' and crystalline oxides' values were calculated beforehand in the DFT code, with the same PAW files. A threshold shift is the vacuum step of a blank, which is the same stack with a layer of HfO₂, less this stack's.", "check_against_measurements": "This method missed its check: for six elements, differences between mean shifts were 0.32 V off, where 0.25 was allowed and predicting no change gives 0.44. That supports a large change's direction, and not its size. The other quantities are unchecked. No measured shift was compared for Mo. Measured with Sc alone, in other stacks: −0.05 V for a whole film of its oxide, with fixed charge taken out (Adachi et al., ECS Transactions 11(4), 157, 2007).", "limits": "There is no silicon channel, gate metal or fixed charge, and the layer was put at the interface by hand. The potentials have no explicit long-range electrostatics. PET-MAD's energies favour large dipoles more than r²SCAN's do, so it probably exaggerates differences between layers. The slab's free faces can set its gap. The melt's height is fixed by an assumed volume for each oxide, which the added thickness mostly repeats.", "note": "This is one small glass. Its step scatters from glass to glass by 0.6 to 1.2 V, depending on the layer, so only the mean of many is a prediction. A state's shares are as the DFT code divides it among the atoms, and another division would give other shares.", "zero_of_the_shifts": "The blank only adds HfO₂ to HfO₂, which should shift nothing, yet its vacuum step lies 0.26 ± 0.05 V from that of the stack with no layer, for an unknown cause. So the zero of these shifts is unsure by about that much, and those from the blank were mostly more negative than the measured ones. This layer's mean shift is negative from the blank and positive from the stack with no layer, so the calculation doesn't show which way it moves a threshold.", "threshold_shift_of_all_cells_V": {"mean": -0.142, "standard_error": 0.07, "cells": 127, "mean_from_the_stack_with_no_layer": 0.121}, "r2SCAN": {"vacuum_step_hafnia_less_silica_eV": -1.317, "slab_gap_eV": 2.37, "highest_filled_state_shares": {"O": 0.95, "Si": 0.0, "Hf": 0.05, "Mo": 0.0, "Sc": 0.0}, "lowest_empty_state_shares": {"O": 0.37, "Si": 0.0, "Hf": 0.02, "Mo": 0.6, "Sc": 0.0}, "threshold_shift_V": -0.203, "largest_force_left_eV_per_angstrom": 0.084, "dopants": {"Mo": {"effective_coordination_number": 4.46, "oxygen_bond_angstrom": 1.816, "share_of_its_oxygens_on_Si": 0.08, "share_of_its_oxygens_on_Hf": 0.46}, "Sc": {"effective_coordination_number": 4.88, "oxygen_bond_angstrom": 2.08, "share_of_its_oxygens_on_Si": 0.1, "share_of_its_oxygens_on_Hf": 0.7}}, "Si_O_Si_bridges": 46, "oxygens_on_one_Si": 4, "O_O_bonds": 0}, "structure_from_the_learned_potentials": {"cell_angstrom": [10.5, 10.5, 30.0], "elements": "O Si O Si O O O Si O O Si Si O O Si Si O Si O Si O O O O O O Si O O Si Si O Si O O O O O O O O O Si O Si Si Si Si O O O O O O O O Si Si O O O O Si Si O O Si O O O O Si O O Hf O Hf O O O O O O O Hf Hf O Hf O O O O O O O O O O O Hf O Hf O O O Hf Hf O Hf O Hf O O O O Hf O O O O O Hf Hf Hf O Hf O Hf O O O O O Hf Hf O Hf Hf Hf O Hf O Hf O O Mo O Mo Sc O Mo O O O O O O Mo O O O Mo O O O O O O Sc O Mo O O", "tags": "10011010111001110001011000111001110010000001100101111000100010110011111012112111111111122212211122222221211122212221212122211111222121122221112211111111111111111111111111111", "positions_angstrom": [[6.248, 1.023, 12.283], [8.084, 5.656, 6.451], [2.458, 1.23, 7.647], [0.578, 1.556, 11.67], [4.085, 6.052, 9.744], [4.621, 7.228, 5.356], [2.548, 3.055, 9.681], [8.967, 0.831, 7.035], [3.971, 7.143, 12.123], [5.417, 8.255, 10.258], [2.957, 3.26, 11.242], [7.81, 8.662, 6.652], [7.625, 8.585, 8.286], [8.49, 7.215, 10.51], [3.139, 6.26, 11.047], [6.495, 9.115, 9.386], [8.011, 5.58, 8.079], [2.859, 3.557, 5.618], [8.404, 7.239, 6.124], [8.62, 8.717, 11.199], [5.014, 1.647, 7.094], [8.897, 8.915, 12.81], [9.772, 2.489, 11.406], [6.356, 9.006, 6.02], [0.539, 3.223, 7.815], [4.599, 8.04, 7.819], [5.984, 2.27, 11.267], [9.04, 4.7, 10.235], [6.284, 8.679, 12.731], [5.016, 5.669, 5.77], [3.93, 6.607, 8.246], [7.458, 9.667, 10.568], [1.241, 7.389, 9.075], [2.759, 4.818, 11.622], [9.648, 1.973, 6.086], [4.716, 5.544, 7.348], [1.008, 0.848, 10.27], [10.43, 6.488, 8.803], [6.643, 5.344, 5.686], [5.637, 10.237, 8.609], [2.336, 6.854, 8.003], [2.965, 3.714, 7.229], [6.07, 1.26, 8.241], [7.199, 3.309, 11.578], [4.95, 8.391, 11.818], [10.417, 3.417, 6.297], [4.815, 8.59, 6.29], [9.992, 9.788, 13.646], [9.85, 0.458, 8.33], [9.922, 9.446, 10.649], [5.912, 10.388, 14.693], [1.886, 2.402, 12.112], [1.818, 7.086, 10.572], [3.967, 4.629, 5.023], [7.546, 1.38, 7.593], [0.984, 8.976, 8.895], [5.716, 10.22, 13.121], [3.644, 0.997, 6.505], [3.87, 9.921, 6.075], [9.304, 4.615, 6.066], [4.494, 2.852, 11.548], [1.226, 3.705, 5.314], [8.951, 6.063, 9.382], [8.755, 3.743, 11.487], [8.76, 9.914, 6.247], [3.258, 1.998, 5.258], [0.177, 10.215, 9.478], [4.276, 9.818, 12.341], [6.042, 2.04, 9.653], [9.134, 4.569, 12.854], [0.143, 0.512, 12.817], [2.073, 2.758, 8.182], [1.062, 9.882, 17.783], [3.137, 9.09, 23.155], [8.659, 3.827, 19.839], [8.787, 5.996, 19.119], [1.385, 7.976, 23.441], [1.372, 7.46, 21.25], [6.044, 0.201, 18.879], [10.027, 2.273, 19.35], [4.931, 10.458, 21.156], [0.085, 4.637, 20.377], [6.657, 8.048, 19.359], [7.421, 8.734, 16.956], [3.192, 1.145, 20.871], [3.337, 6.357, 20.876], [4.942, 7.746, 21.303], [10.136, 0.063, 24.544], [8.384, 4.16, 24.97], [4.883, 4.16, 24.977], [2.842, 4.827, 19.662], [8.387, 1.355, 24.919], [1.387, 9.414, 24.967], [3.248, 7.739, 19.418], [9.865, 2.774, 15.097], [3.157, 2.292, 19.134], [10.135, 9.09, 23.154], [8.384, 9.412, 24.969], [4.885, 6.603, 24.92], [3.137, 5.31, 24.546], [10.132, 1.313, 22.959], [3.137, 0.06, 24.546], [1.382, 6.604, 24.912], [4.314, 0.842, 16.674], [1.381, 1.356, 24.916], [9.976, 1.013, 20.913], [9.942, 6.523, 20.844], [3.169, 10.262, 19.235], [6.635, 0.061, 24.546], [3.138, 3.84, 23.155], [8.384, 2.725, 23.444], [8.392, 7.709, 21.363], [6.631, 3.841, 23.156], [3.137, 1.314, 22.964], [4.886, 9.411, 24.973], [1.347, 3.461, 19.27], [6.63, 6.564, 22.964], [4.792, 2.479, 21.202], [6.633, 9.092, 23.154], [6.793, 2.852, 19.377], [10.135, 6.563, 22.959], [8.384, 7.976, 23.443], [6.634, 5.309, 24.548], [1.546, 8.828, 19.518], [0.756, 8.766, 14.054], [2.635, 0.914, 17.561], [8.141, 5.138, 21.247], [4.922, 9.11, 19.64], [1.388, 4.162, 24.969], [3.136, 6.564, 22.962], [4.889, 1.354, 24.922], [8.401, 2.464, 21.364], [8.386, 6.602, 24.913], [5.986, 10.302, 16.705], [6.724, 6.512, 20.785], [10.136, 3.838, 23.154], [4.885, 7.973, 23.445], [1.387, 2.725, 23.442], [10.136, 5.31, 24.543], [6.191, 5.809, 18.711], [6.646, 1.135, 20.652], [10.461, 7.844, 16.577], [4.884, 2.723, 23.446], [6.634, 1.315, 22.962], [0.413, 5.083, 17.779], [10.203, 4.383, 14.363], [7.368, 1.422, 16.814], [6.46, 7.297, 17.549], [10.323, 1.327, 16.293], [9.596, 10.314, 15.14], [6.919, 3.116, 17.119], [6.914, 3.851, 15.428], [1.245, 2.382, 17.427], [8.331, 0.038, 20.607], [5.05, 5.242, 20.965], [5.479, 6.454, 16.143], [8.438, 3.828, 17.708], [5.738, 5.222, 14.765], [1.333, 4.493, 14.001], [4.273, 4.542, 14.304], [5.02, 8.604, 17.514], [1.181, 9.043, 15.841], [1.509, 2.433, 21.193], [9.869, 5.64, 15.51], [0.062, 7.523, 19.041], [1.613, 0.394, 15.697], [5.24, 3.514, 17.501], [6.468, 5.906, 13.412], [4.775, 3.804, 19.585], [8.03, 6.37, 16.846], [9.773, 6.388, 17.555], [2.661, 8.286, 16.02], [1.145, 10.315, 20.789]]}, "structure_after_r2SCAN": {"cell_angstrom": [10.5, 10.5, 30.0], "elements": "O Si O Si O O O Si O O Si Si O O Si Si O Si O Si O O O O O O Si O O Si Si O Si O O O O O O O O O Si O Si Si Si Si O O O O O O O O Si Si O O O O Si Si O O Si O O O O Si O O Hf O Hf O O O O O O O Hf Hf O Hf O O O O O O O O O O O Hf O Hf O O O Hf Hf O Hf O Hf O O O O Hf O O O O O Hf Hf Hf O Hf O Hf O O O O O Hf Hf O Hf Hf Hf O Hf O Hf O O Mo O Mo Sc O Mo O O O O O O Mo O O O Mo O O O O O O Sc O Mo O O", "tags": "10011010111001110001011000111001110010000001100101111000100010110011111012112111111111122212211122222221211122212221212122211111222121122221112211111111111111111111111111111", "positions_angstrom": [[6.167, 1.044, 12.246], [8.084, 5.656, 6.451], [2.458, 1.23, 7.647], [0.533, 1.548, 11.671], [4.058, 6.034, 9.744], [4.621, 7.228, 5.356], [2.515, 3.046, 9.689], [8.967, 0.831, 7.035], [3.931, 7.148, 12.11], [5.408, 8.228, 10.244], [2.903, 3.266, 11.251], [7.81, 8.662, 6.652], [7.625, 8.585, 8.286], [8.459, 7.187, 10.478], [3.104, 6.253, 11.042], [6.478, 9.1, 9.374], [8.011, 5.58, 8.079], [2.859, 3.557, 5.618], [8.404, 7.239, 6.124], [8.591, 8.685, 11.155], [5.014, 1.647, 7.094], [8.836, 8.841, 12.761], [9.739, 2.484, 11.382], [6.356, 9.006, 6.02], [0.539, 3.223, 7.815], [4.599, 8.04, 7.819], [5.933, 2.3, 11.242], [9.04, 4.68, 10.209], [6.153, 8.74, 12.767], [5.016, 5.669, 5.77], [3.93, 6.607, 8.246], [7.423, 9.648, 10.57], [1.238, 7.391, 9.067], [2.676, 4.823, 11.62], [9.648, 1.973, 6.086], [4.716, 5.544, 7.348], [0.991, 0.826, 10.29], [10.43, 6.488, 8.803], [6.643, 5.344, 5.686], [5.637, 10.237, 8.609], [2.336, 6.854, 8.003], [2.965, 3.714, 7.229], [6.07, 1.26, 8.241], [7.169, 3.313, 11.551], [4.884, 8.408, 11.78], [10.417, 3.417, 6.297], [4.815, 8.59, 6.29], [9.898, 9.751, 13.585], [9.85, 0.458, 8.33], [9.884, 9.428, 10.616], [5.599, 10.49, 14.64], [1.842, 2.39, 12.124], [1.798, 7.096, 10.566], [3.967, 4.629, 5.023], [7.546, 1.38, 7.593], [0.984, 8.976, 8.895], [5.544, 10.275, 13.064], [3.644, 0.997, 6.505], [3.87, 9.921, 6.075], [9.304, 4.615, 6.066], [4.452, 2.895, 11.542], [1.226, 3.705, 5.314], [8.954, 6.049, 9.368], [8.724, 3.737, 11.458], [8.76, 9.914, 6.247], [3.258, 1.998, 5.258], [0.169, 10.207, 9.474], [4.169, 9.849, 12.195], [5.999, 2.06, 9.635], [9.088, 4.575, 12.82], [0.032, 0.513, 12.799], [2.073, 2.758, 8.182], [0.735, 9.939, 17.643], [2.769, 9.159, 23.068], [8.297, 3.924, 19.736], [8.534, 6.056, 19.019], [1.016, 8.044, 23.354], [1.024, 7.55, 21.153], [5.669, 0.342, 18.823], [9.647, 2.356, 19.253], [4.56, 10.542, 21.082], [-0.286, 4.686, 20.35], [6.346, 8.221, 19.308], [7.178, 9.014, 16.982], [2.823, 1.218, 20.792], [2.978, 6.455, 20.778], [4.578, 7.838, 21.216], [9.767, 0.131, 24.456], [8.016, 4.229, 24.883], [4.514, 4.228, 24.89], [2.456, 4.894, 19.641], [8.018, 1.423, 24.832], [1.019, 9.483, 24.88], [2.897, 7.823, 19.308], [9.563, 2.663, 15.034], [2.797, 2.377, 19.065], [9.766, 9.159, 23.067], [8.015, 9.481, 24.882], [4.516, 6.672, 24.833], [2.768, 5.379, 24.459], [9.764, 1.382, 22.872], [2.769, 0.128, 24.459], [1.014, 6.673, 24.825], [4.039, 1.059, 16.625], [1.012, 1.424, 24.829], [9.599, 1.106, 20.826], [9.603, 6.595, 20.757], [2.815, 10.345, 19.141], [6.267, 0.129, 24.459], [2.769, 3.909, 23.068], [8.015, 2.793, 23.357], [8.058, 7.79, 21.271], [6.263, 3.91, 23.069], [2.768, 1.382, 22.877], [4.517, 9.48, 24.886], [0.968, 3.535, 19.189], [6.261, 6.633, 22.877], [4.417, 2.567, 21.131], [6.264, 9.16, 23.067], [6.422, 2.958, 19.277], [9.766, 6.631, 22.872], [8.015, 8.044, 23.356], [6.265, 5.378, 24.461], [1.193, 8.913, 19.406], [0.7, 8.781, 13.961], [2.344, 1.006, 17.469], [7.757, 5.242, 21.12], [4.583, 9.206, 19.55], [1.019, 4.231, 24.882], [2.768, 6.632, 22.875], [4.52, 1.423, 24.835], [8.029, 2.561, 21.274], [8.018, 6.67, 24.826], [5.665, 10.458, 16.645], [6.375, 6.646, 20.687], [9.768, 3.907, 23.067], [4.516, 8.042, 23.358], [1.018, 2.793, 23.355], [9.768, 5.379, 24.456], [6.007, 6.02, 18.518], [6.281, 1.238, 20.579], [10.533, 7.702, 16.479], [4.516, 2.792, 23.359], [6.265, 1.384, 22.875], [0.145, 5.057, 17.806], [10.006, 4.28, 14.4], [6.998, 1.578, 16.75], [6.246, 7.511, 17.44], [10.056, 1.223, 16.269], [9.438, 10.207, 15.074], [6.531, 3.265, 17.075], [6.585, 3.999, 15.373], [0.89, 2.386, 17.36], [7.955, 0.137, 20.529], [4.714, 5.365, 20.756], [5.384, 6.794, 15.886], [8.048, 3.985, 17.625], [5.57, 5.435, 14.624], [1.167, 4.359, 14.182], [4.064, 4.838, 14.184], [4.727, 8.741, 17.434], [1.08, 9.062, 15.754], [1.133, 2.491, 21.119], [9.561, 5.506, 15.556], [-0.268, 7.607, 18.934], [1.407, 0.445, 15.606], [4.858, 3.719, 17.446], [6.354, 5.935, 13.22], [4.36, 3.849, 19.504], [7.874, 6.667, 16.749], [9.554, 6.412, 17.466], [2.622, 8.449, 15.93], [0.759, 10.396, 20.666]]}, "run_times": ["melt and quench of 2 cells with the learned potential PET-MAD, 64 runs (173 atoms): 3,276 to 6,754 s each on 4 vCPUs (AMD EPYC).", "r²SCAN relaxation, 128 runs (173 atoms): 110 to 1,056 s each on 16 vCPUs (AMD EPYC, Intel Xeon).", "HSE06 single point, 4 runs (173 atoms): 512 to 878 s each on 16 vCPUs (AMD EPYC, Intel Xeon)."]}